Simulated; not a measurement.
{"formula": "Rb2WS4", "space_group": "Pnma", "property": "relaxed structure and formation energy", "method": {"name": "r²SCAN+rVV10", "program": "dft", "known_error": "On compounds with a large volume per atom in our tests, it missed measured formation enthalpies by 0.06 eV per atom and volumes by 1.7% on average. Its competing phases and elements may have used one too. Put on one zero, their energies agreed within 0.13 meV per atom in nine of ten, but about one magnetic run in fifty ended in another state."}, "notes": ["A learned potential took the relaxation's first steps, and DFT finished it. No distortion of lower symmetry was looked for, except any that an order of spins or orbitals brings, so the crystal may be unstable against one.", "The values with spin–orbit coupling rest on a further run, with no atom moved. All the others leave it out.", "The hull is built from a list of measured and predicted phases of these elements, in the same method. Most of those were relaxed by a learned potential and then loosely by DFT, which in a few left the potential's cell as it was.", "In our tests the cohesive energies of 22 transition metals missed by 0.4 eV per atom on average, and a compound carries its elements' errors in proportion.", "A label such as Rb1 counts that element's sites, in the structure's order.", "The formation energy is relative to bcc Rb, bcc W and orthorhombic S₈.", "The gap in r²SCAN+rVV10 is typically 20 to 30% too narrow, by our tests."], "values": {"formation_energy_eV_per_atom": -1.167, "energy_above_hull_meV_per_atom": 0, "cohesive_energy_eV_per_atom": 4.36, "band_gap_eV": 2.18, "gap_is_direct": true, "least_direct_gap_eV": 2.18, "density_g_per_cm3": 3.85, "volume_Å3_per_atom": 29.77, "magnetic_order": "none", "formation_energy_with_spin_orbit_eV_per_atom": -1.16, "band_gap_with_spin_orbit_eV": 2.17, "least_direct_gap_with_spin_orbit_eV": 2.17, "dimensions_of_bonding": 3, "is_polar": false, "nearest_neighbours_Å": {"W–S": 2.18, "Rb–S": 3.26}, "neighbours": {"Rb1": "9 S at 3.26 to 3.58 Å", "Rb2": "10 S at 3.50 to 3.96 Å [1 more S at 4.44 Å]", "W": "4 S (2 at 2.18, 1 at 2.19 and 1 at 2.20 Å) [WS₄ tetrahedron]", "S1": "1 W at 2.19 Å and 4 Rb (1 at 3.26, 1 at 3.31 and 2 at 3.54 Å)", "S2": "1 W at 2.20 Å and 5 Rb at 3.45 to 3.75 Å", "S3": "1 W at 2.18 Å and 5 Rb at 3.41 to 3.96 Å"}, "shortest_distances_of_other_pairs_Å": {"Rb–W": 3.98}, "lowest_mixture_of_other_formulas": [{"formula": "Rb3WS4", "space_group": "Pnma", "share_of_atoms": 0.457, "formation_energy_eV_per_atom": -1.173, "structure_is_by_analogy": true}, {"formula": "Rb2S3", "space_group": "Cmc2_1", "share_of_atoms": 0.286, "formation_energy_eV_per_atom": -0.976, "structure_is_from": "the Materials Project"}, {"formula": "WS2", "space_group": "P6_3/mmc", "share_of_atoms": 0.257, "formation_energy_eV_per_atom": -0.916, "structure_is_from": "the Materials Project"}], "energy_above_that_mixture_meV_per_atom": -117}, "measured": ["Measured at an unlisted temperature: a = 9.625 Å, b = 7.022 Å and c = 12.376 Å (Yao and Ibers, Acta Crystallographica E, 2004; COD 9007960). The relaxed volume is 0.4% smaller. In the measured cell, the relaxed fractional coordinates put every atom within 0.03 Å of its measured place.", "Measured: volume 29.87 Å³/atom (diffraction)."], "structure": {"cell": {"a": 9.624, "b": 6.993, "c": 12.384}, "sites": [["Rb", "4c", 0.0412, 0.25, 0.1664], ["Rb", "4c", 0.3404, 0.25, 0.8908], ["W", "4c", 0.2517, 0.25, 0.5727], ["S", "4c", 0.213, 0.25, 0.3984], ["S", "4c", 0.4764, 0.25, 0.6075], ["S", "8d", 0.1549, 0.503, 0.6438]], "relaxed_in": "r²SCAN+rVV10", "before_relaxation": {"source": "a measured one from the Crystallography Open Database", "space_group": "Pnma", "cell": {"a": 9.625, "b": 7.022, "c": 12.376}, "sites": [["Rb", "4c", 0.0394, 0.25, 0.1675], ["Rb", "4c", 0.3409, 0.25, 0.8907], ["W", "4c", 0.2528, 0.25, 0.5723], ["S", "4c", 0.2127, 0.25, 0.3996], ["S", "4c", 0.4775, 0.25, 0.607], ["S", "8d", 0.1563, 0.502, 0.6441]]}}, "notes_on_the_results": {"notes": ["Learned potentials relaxed some other structures of this formula and put them higher, and DFT didn't calculate them. The nearest is in space group I-42m, and is estimated to lie about 155 meV per atom higher.", "The relaxed crystal is itself among the listed phases, one from the Materials Project, and the Materials Project or the COD lists a sample in its space group.", "No moments survive from a start with parallel spins.", "The band gap is direct, at Γ."]}, "run_times": {"relaxation_and_ground_state": ["The learned potential PET-MAD, first guess at the structure, which DFT may not use (28 atoms): 21 s on 4 vCPUs (Intel Xeon).", "r²SCAN+rVV10 single point, 2 runs (28 atoms): 15 s (48 k-points) and 28 s (12 k-points, spin-polarised) on 16 vCPUs (AMD EPYC).", "r²SCAN+rVV10 single point (28 atoms, 12 k-points): 17 s on 4 vCPUs (AMD EPYC).", "r²SCAN+rVV10 relaxation (28 atoms, 12 k-points, 6 steps): 12 s on 16 vCPUs (AMD EPYC).", "r²SCAN+rVV10 single point with band energies, 2 runs (28 atoms, 12 k-points): 9 s (bands at 4 k-points) and 20 s (bands at 47 k-points) on 16 vCPUs (AMD EPYC).", "r²SCAN+rVV10+SOC single point with band energies (28 atoms, 12 k-points, bands at 11 k-points): 31 s on 16 vCPUs (AMD EPYC).", "Together these used 33 vCPU-minutes."]}}